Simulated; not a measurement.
{"material": "Pt₇Cu on GaN(000-1)", "family": "contacts to nitride semiconductors", "design": {"semiconductor": "GaN", "face": "(000-1)", "contact": "Pt7Cu"}, "name": "Pt₇Cu on GaN(000-1)", "semiconductor": "GaN", "semiconductor_face": "(000-1)", "contact": "Pt7Cu", "contact_structure": "relaxed from COD 9017665", "contact_space_group": "Fm-3m", "spin": "none, so any magnetic order is left out", "terminating_element": null, "segregated_element": null, "method": "Periodic cells of alternating semiconductor and contact, each with two interfaces and its own orientation of the contact, which takes the strain. The learned potential PET-MAD chose each cell's endings and arrangement. Our DFT code then relaxed all but the semiconductor's middle in r²SCAN (PAW, 480 eV). A barrier joins r²SCAN's Fermi level to the bulk's HSE06 band edges through the electrostatic potential in that middle, with spin–orbit coupling in the valence edge. It is the named face's, and the interface energy is the mean of that face's and the opposite one's. The interface energy is against the bulk semiconductor and the strained contact, whose strain energy is the learned potential's, at the chemical potentials given, which are in the middle of any range that is left free, and against the pure element for any added atoms. That with no reservoir has each cell at the potentials that favour it least, of those that the two crystals allow. A relaxation has settled once its forces are under 0.12 eV/Å and the next step promises under 0.03 eV, or once they are under 0.35 eV/Å and two steps have gained under 0.03 eV.", "check_against_measurements": {"summary": "This method failed its comparison with measurements on such contacts. Against published electron barriers of 13 contacts on GaN and AlN, it was 1.16 eV off (root mean square), though studies of n-type and p-type layers differ by more than that among themselves. Within one study, the difference between two contacts was 1.00 eV off, which is worse than the 0.42 eV of predicting none. AlGaN₂, BN, most compounds and interface energies are unchecked. That comparison came before the search was made to favour stoichiometric faces, and a rerun of most of its cases was still worse than predicting none. The calculated gaps of GaN and AlN are 3.15 and 5.61 eV, against a measured 3.43 (Liu et al., MRS Proceedings) and 6.02 (Physical Review B 82, 075208, 2010). So these values are this method's, and aren't known to be a real contact's.", "properties": {}}, "notes": ["on this polar face the barrier is rough, as the potential's slope in the semiconductor's middle is followed in a straight line to the face", "every interface is clean and at 0 K; the search lets the outer 3 to 4 Å of each crystal mix, which for a reactive metal can take up most or all of the contact, as that may be only 11 Å thick", "the search is short and can miss the lowest arrangement, and the barriers have no image lowering or band bending", "the k-mesh is shifted to leave out the zone's centre, so states at a band's very edge aren't sampled; a negative barrier means that the Fermi level lies in the band, and its size is rough", "VASP supplied the band edges' small steps from the k-mesh to the true extrema, and the spin–orbit shift", "in choosing the cells, any more or less N than a stoichiometric face has was priced at whichever end of the semiconductor's range of chemical potentials favours it least", "the search could add or remove outer atoms, so the element that meets the contact needn't be the one that usually ends this face"], "caution": "Some of these results are doubtful; see the notes after them.", "electron_barrier_eV": 1.16, "hole_barrier_eV": 1.99, "hse06_band_gap_eV": 3.15, "interface_energy_J_per_m2": -0.05, "interface_energy_with_no_reservoir_J_per_m2": 0.79, "values_are": "means over the cells", "cells_without_a_result": 0, "barrier_standard_error_eV": 0.27, "barrier_standard_error_is": "from the 0.27 eV by which such a contact's cells usually scatter", "chemical_potentials_against_the_elements_eV": {"Ga": -0.65, "N": -0.65, "Pt": -0.05, "Cu": -0.36}, "cells": [{"contact_face": "(111)", "contact_strains_percent": [0.0, 0.0], "area_angstrom2": 26.4, "formula": "Cu3Ga31N27Pt24", "electron_barrier_eV": 1.16, "hole_barrier_eV": 1.99, "interface_energy_J_per_m2": -0.05, "rough_electron_barrier_at_the_opposite_face_eV": 1.76, "k_mesh": [6, 6, 1], "largest_force_eV_per_angstrom": 0.074, "relaxation_settled": true, "thickest_mixed_layer_angstrom": 2.3, "contact_atoms": 27, "contact_atoms_over_3.6_angstrom_from_the_semiconductors": 14, "structure_from_the_learned_potential": {"lattice_angstrom": [[4.783, 2.761, 0.0], [-4.783, 2.761, 0.0], [2.616, 1.204, 41.518]], "species": ["Pt", "Pt", "Pt", "Cu", "Ga", "Pt", "Pt", "Pt", "Ga", "Ga", "Ga", "N", "N", "N", "Ga", "Ga", "Ga", "N", "N", "N", "Ga", "Ga", "Ga", "N", "N", "N", "Ga", "Ga", "Ga", "N", "N", "N", "Ga", "Ga", "Ga", "N", "N", "N", "Ga", "Ga", "Ga", "N", "N", "N", "Ga", "Ga", "Ga", "N", "N", "N", "Ga", "Ga", "Ga", "N", "N", "N", "Ga", "Ga", "Ga", "N", "N", "N", "Ga", "Ga", "Pt", "Pt", "Pt", "Pt", "Ga", "Cu", "Pt", "Pt", "Pt", "Pt", "Pt", "Pt", "Pt", "Cu", "Pt", "Pt", "Pt", "Pt", "Pt", "Pt", "Pt"], "cartesian_positions_angstrom": [[-0.108, 3.685, -15.49], [-0.075, 0.939, -15.485], [-2.495, 2.267, -15.466], [2.315, 2.251, -15.49], [3.182, 3.688, -13.372], [1.021, 2.429, -13.149], [0.588, 5.166, -13.128], [-1.594, 3.462, -13.102], [1.568, 2.739, -10.734], [0.035, 5.498, -10.72], [-1.596, 2.799, -10.704], [3.191, 3.679, -10.131], [0.005, 3.675, -10.02], [1.592, 0.921, -10.016], [-1.595, 0.916, -8.136], [0.002, 3.678, -8.081], [1.594, 0.919, -8.079], [1.602, 2.763, -7.46], [-1.594, 2.747, -7.463], [-0.01, 0.002, -7.462], [-1.594, 2.756, -5.509], [-0.004, 0.001, -5.508], [1.6, 2.764, -5.507], [-3.189, 3.681, -4.873], [3.189, 3.681, -4.865], [-0.0, 3.68, -4.873], [-3.188, 3.682, -2.917], [3.188, 3.682, -2.917], [0.0, 3.682, -2.917], [-1.594, 2.761, -2.277], [0.0, 0.0, -2.277], [1.594, 2.761, -2.277], [-1.594, 2.761, -0.32], [0.0, 0.0, -0.32], [1.594, 2.761, -0.32], [-3.188, 3.682, 0.32], [3.188, 3.682, 0.32], [0.0, 3.682, 0.32], [-3.188, 3.682, 2.277], [3.188, 3.682, 2.277], [0.0, 3.682, 2.277], [-1.594, 2.761, 2.917], [0.0, 0.0, 2.917], [1.594, 2.761, 2.917], [-1.594, 2.762, 4.867], [0.001, 0.003, 4.864], [1.596, 2.764, 4.867], [-3.189, 3.683, 5.51], [3.191, 3.682, 5.515], [-0.001, 3.686, 5.508], [0.0, 3.689, 7.451], [-3.193, 3.681, 7.454], [-1.59, 0.923, 7.463], [1.588, 2.76, 8.092], [-1.593, 2.772, 8.095], [-4.78, 2.76, 8.122], [1.608, 2.771, 10.032], [-1.583, 2.756, 10.038], [-0.006, 5.526, 10.079], [3.192, 3.681, 10.64], [1.599, 0.936, 10.691], [0.0, 3.674, 10.711], [-3.016, 3.594, 12.606], [0.212, 3.53, 12.627], [-2.025, 1.281, 12.676], [-1.413, 3.584, 14.544], [0.87, 2.028, 14.548], [1.073, 4.796, 14.711], [3.417, 3.42, 14.949], [1.705, 3.479, 16.96], [-0.676, 2.123, 16.937], [-0.639, 4.867, 16.952], [-3.048, 3.53, 16.971], [0.144, 3.502, 19.272], [2.539, 2.124, 19.234], [-2.245, 2.126, 19.241], [0.147, 0.746, 19.234], [-1.438, 3.507, 21.492], [3.347, 3.512, 21.483], [0.963, 4.891, 21.5], [0.957, 2.125, 21.517], [-3.042, 3.5, 23.75], [-0.652, 2.124, 23.764], [-0.651, 4.877, 23.718], [1.746, 3.5, 23.766]]}, "structure_relaxed_in_r2scan": {"lattice_angstrom": [[4.783, 2.761, 0.0], [-4.783, 2.761, 0.0], [2.585, 1.196, 41.496]], "species": ["Pt", "Pt", "Pt", "Cu", "Ga", "Pt", "Pt", "Pt", "Ga", "Ga", "Ga", "N", "N", "N", "Ga", "Ga", "Ga", "N", "N", "N", "Ga", "Ga", "Ga", "N", "N", "N", "Ga", "Ga", "Ga", "N", "N", "N", "Ga", "Ga", "Ga", "N", "N", "N", "Ga", "Ga", "Ga", "N", "N", "N", "Ga", "Ga", "Ga", "N", "N", "N", "Ga", "Ga", "Ga", "N", "N", "N", "Ga", "Ga", "Ga", "N", "N", "N", "Ga", "Ga", "Pt", "Pt", "Pt", "Pt", "Ga", "Cu", "Pt", "Pt", "Pt", "Pt", "Pt", "Pt", "Pt", "Cu", "Pt", "Pt", "Pt", "Pt", "Pt", "Pt", "Pt"], "cartesian_positions_angstrom": [[-0.092, 3.693, -15.462], [-0.084, 0.953, -15.481], [-2.497, 2.285, -15.458], [2.326, 2.267, -15.532], [3.17, 3.686, -13.375], [1.015, 2.43, -13.167], [0.575, 5.167, -13.15], [-1.606, 3.46, -13.12], [1.561, 2.737, -10.741], [0.036, 5.494, -10.733], [-1.596, 2.801, -10.713], [3.189, 3.678, -10.134], [0.004, 3.675, -10.014], [1.59, 0.92, -10.014], [-1.594, 0.917, -8.144], [0.002, 3.678, -8.082], [1.593, 0.919, -8.082], [1.606, 2.765, -7.456], [-1.595, 2.747, -7.459], [-0.01, 0.002, -7.458], [-1.594, 2.754, -5.51], [-0.005, 0.002, -5.51], [1.6, 2.763, -5.509], [-3.188, 3.68, -4.868], [3.189, 3.681, -4.859], [-0.0, 3.68, -4.869], [-3.188, 3.682, -2.917], [3.188, 3.682, -2.917], [0.0, 3.682, -2.917], [-1.594, 2.761, -2.277], [0.0, 0.0, -2.277], [1.594, 2.761, -2.277], [-1.594, 2.761, -0.32], [0.0, 0.0, -0.32], [1.594, 2.761, -0.32], [-3.188, 3.682, 0.32], [3.188, 3.682, 0.32], [0.0, 3.682, 0.32], [-3.188, 3.682, 2.277], [3.188, 3.682, 2.277], [0.0, 3.682, 2.277], [-1.594, 2.761, 2.917], [0.0, 0.0, 2.917], [1.594, 2.761, 2.917], [-1.595, 2.761, 4.87], [-0.002, 0.002, 4.866], [1.595, 2.763, 4.87], [-3.191, 3.681, 5.507], [3.19, 3.682, 5.515], [-0.0, 3.685, 5.505], [-0.002, 3.689, 7.455], [-3.194, 3.681, 7.458], [-1.591, 0.921, 7.471], [1.586, 2.76, 8.088], [-1.594, 2.772, 8.091], [-4.779, 2.759, 8.12], [1.602, 2.768, 10.037], [-1.588, 2.757, 10.044], [-0.008, 5.526, 10.089], [3.183, 3.686, 10.618], [1.597, 0.935, 10.699], [-0.004, 3.672, 10.714], [-3.004, 3.578, 12.616], [0.225, 3.505, 12.633], [-2.026, 1.25, 12.664], [-1.398, 3.602, 14.537], [0.865, 2.008, 14.56], [1.086, 4.779, 14.718], [3.415, 3.423, 14.955], [1.72, 3.479, 17.003], [-0.657, 2.127, 16.935], [-0.628, 4.87, 16.957], [-3.025, 3.516, 16.959], [0.149, 3.508, 19.269], [2.549, 2.131, 19.223], [-2.23, 2.127, 19.232], [0.159, 0.747, 19.213], [-1.444, 3.514, 21.49], [3.347, 3.516, 21.479], [0.958, 4.894, 21.498], [0.954, 2.13, 21.493], [-3.052, 3.513, 23.735], [-0.665, 2.136, 23.747], [-0.666, 4.892, 23.73], [1.725, 3.512, 23.76]]}}], "notes_on_the_results": {"notes": ["in its cell the two crystals have mixed, so the interface isn't abrupt: the barrier there is that of the mixed layer found, and not of the contact's own crystal and face, and the interface energy includes the heat of that reaction, as far as this thin cell and short search let it go", "the search could add or remove atoms at the chemical potentials given, as if from a reservoir, and the interface energy includes what that gained; had the two crystals been their only source, with pure elements left over, the same cells would give 0.79 J/m², or less if those elements reacted in turn"]}, "run_times": ["structure search with the learned potential PET-MAD (85 atoms): 484 s on 16 vCPUs (AMD EPYC).", "r²SCAN relaxation in our DFT code (85 atoms): 164 s on 16 vCPUs (AMD EPYC).", "r²SCAN single point in our DFT code (85 atoms): 323 s on 16 vCPUs (AMD EPYC)."]}